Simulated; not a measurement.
{"formula": "Mg2CdZnO4", "space_group": "I-42m", "property": "point defect", "of": {"defect": "Mg on Zn's site"}, "method": {"name": "r²SCAN supercell at one k-point, searched from several starting structures in PBEsol, corrected for its size, and set against HSE06's band edges", "program": "VASP 6.6.1, with our DFT code for the band edges and the permittivity, and pydefect 0.10.1 for the correction"}, "notes": ["Charges from +2 to −2 were calculated, in a supercell of 80 atoms whose images lie 10.4 Å apart. There, at one mean-value k-point, away from Γ, VASP relaxed 15 defect structures with PBEsol, and then, with r²SCAN, the best at each charge that the defect held. A relaxation stops, often at its first step in the second functional, once it is predicted to gain under 4 meV more in the first or 8 meV in the second, and that gain is counted. One that runs out of steps may have up to 50 meV left. The size correction (after Kumagai and Oba) uses a static permittivity of 7.2 to 7.5 by axis.", "An electron that might trap itself beside it wasn't sought. Only the nearest neighbours are listed, so longer bonds may be left out. HSE06 often makes so wide a gap too narrow, by a few tenths of an eV or, in the widest, by over 2 eV, so levels may lie further from one edge or both than is given, and one just inside the true gap may be missed. The edges' error also passes into the formation energies of charged states, and of those with a shallow or localised carrier.", "The remaining notes are on the crystal's structure and ground state.", "The gap of an oxide of Zn, Cd, In or tetravalent Sn in r²SCAN is often half the real one."], "caution": "Some of these results are doubtful; see the notes after them.", "values": {"host_band_gap_eV": 2.99, "stable_charges": [0], "transition_levels": [], "formation_energy_with_fermi_level_at_valence_band_top_eV": {"0": 0.18}, "formation_energy_with_fermi_level_in_mid_gap_eV": 0.18, "growth_for_these_energies": {"favours_the_defect": "most", "chemical_potentials_from_elements_at_0_K_eV": {"Mg": -3.43, "Zn": -0.76}, "in_equilibrium_with": ["the phases into which the crystal would decompose, in its place", "solid MgO from the Materials Project", "solid ZnO from the Materials Project"]}}, "structure": {"cell": {"a": 4.707, "c": 9.241}, "sites": [["Mg", "4d", 0, 0.5, 0.25], ["Cd", "2a", 0, 0, 0], ["Zn", "2b", 0, 0, 0.5], ["O", "8i", 0.2304, 0.2304, 0.3649]], "relaxed_in": "r²SCAN", "starting_structure": "a calculated one from the Alexandria database"}, "ground_state": {"method": "r²SCAN", "program": "our DFT code", "energy_above_hull_meV_per_atom": 99, "magnetic_order": "none"}, "notes_on_the_results": {"notes": ["Aligned by the mean electrostatic potential, HSE06's valence-band top lies 0.83 eV below r²SCAN's, and its conduction-band bottom 0.26 eV above r²SCAN's, whose gap is 1.90 eV with the supercell's settings. Unless it is said below, a deep level stays put while those edges move, so its depth changes by that edge's shift.", "The defect is neutral at every Fermi level, with no level in the gap.", "At a charge of 0, it has 4 O at 1.97 Å, where Zn had 4 O at 1.98 Å.", "These energies put the crystal 99 meV per atom above its competing phases of other formulas, so it is taken as level with them, which narrows the chemical potentials' range or fixes them.", "With the Fermi level at the valence-band top, the formation energy is 1.47 eV at a charge of +2. By these runs that charge is never stable, and in a larger cell the defect may not keep it.", "O₂ is taken as no richer than at 1000 K and 1 bar, and all else is at 0 K. No growth is in equilibrium with so unstable a crystal. Its own atoms' chemical potentials are on average 0.10 eV higher than those that are used, and one element's may be many times that, which would shift the formation energies, but not the levels."], "on_the_method": {"known_error": "This sort of defect wasn't checked systematically, but donors' levels deeper than 0.1 eV were 0.4 eV from measured ones on average, and anion vacancies' 0.6 eV; formation energies were 0.5 eV off for Schottky and Frenkel pairs, nearly all in halides, and a like calculation of neutral oxygen vacancies was 0.8 eV off."}}, "run_times": {"this_property": ["Our DFT code, r²SCAN single point (8 atoms, 5×5×5 k-mesh): 4 s on 4 vCPUs (AMD EPYC 9R45).", "Our DFT code, HSE06 single point with band energies (8 atoms, 5×5×5 k-mesh, bands at 1 k-point): 26 s on 16 vCPUs (Intel Xeon).", "Our DFT code, r²SCAN single point with band energies (8 atoms, 6×6×6 k-mesh, bands at 4 k-points): 7 s on 4 vCPUs (Intel Xeon).", "Our DFT code, r²SCAN DFPT Γ-point phonons, permittivity and Born charges with their ground state (8 atoms, 128 k-points, further k-points of its own for the field's response): 39 s on 4 vCPUs (AMD EPYC).", "pydefect, finite-size charge corrections, 17 runs: 2 to 3 s each on 4 vCPUs, summing to 39 s.", "Its runs, timed or not, include those on the perfect crystal, and any on an element, but not those behind its hull of competing phases."]}}